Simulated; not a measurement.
{"formula": "Ru3Ir", "space_group": "P6_3/mmc", "property": "Mössbauer parameters", "of": {"nucleus": "193Ir"}, "method": {"name": "r²SCAN", "program": "dft", "known_error": "These runs use's own PAW data, which differ from the ground state's."}, "notes": ["Spin–orbit coupling is left out, which can move the gradients at and beside Ir. In our tests it moved some heavy elements' by next to nothing, and Bi's in Bi₂Se₃ by over half."], "structure": {"cell": {"a": 5.425, "c": 4.285}, "sites": [["Ru", "6h", 0.8342, 0.6684, 0.25], ["Ir", "2c", "1/3", "2/3", 0.25]], "relaxed_in": "r²SCAN", "starting_structure": "a calculated one from the Materials Project"}, "values": {"sites": {"Ir": {"isomer_shift_mm_per_s": 1.09, "quadrupole_splitting_mm_per_s": -0.3, "Vzz_1e21_V_per_m2": -1.97, "asymmetry": 0, "Vzz_axis": "along c"}}}, "ground_state": {"method": "r²SCAN", "program": "dft", "energy_above_hull_meV_per_atom": 0, "magnetic_order": "none"}, "notes_on_the_results": {"notes": ["The parameters are for atoms at rest. Velocities are for the γ ray of 73 keV. The splitting has the sign of eQVzz, for the ground level's tabulated quadrupole moment Q of +751 mb (Stone, IAEA, INDC(NDS)-0833, 2021).", "At Ir, a coarser mesh of k-points changes the quadrupole splitting by 0.04 mm/s.", "By Löwdin's projections in the DFT code, Ir's d orbitals hold 7.79 electrons, and dxy + dx²−y² − (dxz + dyz)/2 − dz² is +0.03, with z along the axis of Vzz. These counts move charge from anions to cations, so they compare only between sites with like neighbours, and to about 0.03 electron. A positive imbalance makes Vzz more positive, but uneven p orbitals, which aren't counted, often outweigh it.", "The isomer shift is against Ir metal, from the density at the nucleus by a straight line that is fitted to the measured shifts of 7 sites. So few sites make the known error itself unsure, and five of them are complex ions, which we calculated in salts of our own choice."]}, "run_times": {"this_property": ["r²SCAN single point with electric field gradients (8 atoms, 4,275 k-points): 75 s on 4 vCPUs (Intel Xeon).", "r²SCAN single point with electric field gradients on a coarser k-mesh as a check (8 atoms, 2,160 k-points): 32 s on 4 vCPUs (Intel Xeon).", "r²SCAN single point (8 atoms, 972 k-points): 20 s on 4 vCPUs (AMD EPYC).", "Together these used 8.5 vCPU-minutes."]}}